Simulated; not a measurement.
{"material": "amorphous SiO₂/largely crystalline HfO₂ with an oxide layer of 50% Cs and 50% Gd", "family": "dipole layers between amorphous silica and largely crystalline hafnia", "design": {"dopant": "Gd", "codopant": "Cs", "share": 50}, "added_cations_1e14_per_cm2": {"Cs": 3.63, "Gd": 3.63}, "method": "Learned potentials made this structure. NEP89 quenched the two films, and PET-MAD relaxed them, and then, with every mass set to 25 u, melted the middle of the stack at 5000 K, held it at 3200 K for 4.5 ps, cooled it to 1400 K in 9 ps and then to 100 K, and relaxed it. r²SCAN in VASP at 420 eV (PAW, Γ point, dipole correction) then relaxed it for up to 12 steps, towards 0.12 eV/Å. Atoms tagged 0 stayed where the potentials put them, and those tagged 2 moved as one body. A threshold shift is the vacuum step of a blank, which is the same stack with a layer of HfO₂, less this stack's. The learned potential is poor for open 4f shells, so it melted Y in place of Gd, and only the DFT relaxation tells the two apart. There Gd is trivalent, with its 4f electrons held in the core, so their levels are left out of the gap. Our DFT code has no PAW file of Eu, Gd or Yb with 4f in the core, so VASP calculated these cells. The undoped ones are our DFT code's.", "check_against_measurements": "This method missed its check: for six elements, differences between mean shifts were 0.32 V off, where 0.25 was allowed and predicting no change gives 0.44. That supports a large change's direction, and not its size. The other quantities are unchecked. No measured shift was compared for Cs. Measured with Gd alone, in other stacks: about −0.35 V from a cap of unknown dose, though +0.11 V without the gate's silicon overlayer (Caraveo-Frescas et al., Applied Physics Letters, 2012).", "limits": "There is no silicon channel, gate metal or fixed charge, and the layer was put at the interface by hand. The potentials have no explicit long-range electrostatics. PET-MAD's energies favour large dipoles more than r²SCAN's do, so it probably exaggerates differences between layers. The slab's free faces can set its gap. The melt's height is fixed by an assumed volume for each oxide, which the added thickness mostly repeats.", "note": "This is one small glass. Its step scatters from glass to glass by 0.6 to 1.2 V, depending on the layer, so only the mean of many is a prediction. A state's shares are of its weight inside VASP's PAW spheres, and another division would give other shares.", "zero_of_the_shifts": "The blank only adds HfO₂ to HfO₂, which should shift nothing, yet its vacuum step lies 0.26 ± 0.05 V from that of the stack with no layer, for an unknown cause. So the zero of these shifts is unsure by about that much, and those from the blank were mostly more negative than the measured ones.", "threshold_shift_of_all_cells_V": {"mean": -1.103, "standard_error": 0.09, "cells": 126, "mean_from_the_stack_with_no_layer": -0.842}, "r2SCAN": {"vacuum_step_hafnia_less_silica_eV": 0.473, "slab_gap_eV": 3.246, "highest_filled_state_shares": {"O": 0.93, "Si": 0.0, "Hf": 0.07, "Cs": 0.0, "Gd": 0.0}, "lowest_empty_state_shares": {"O": 0.48, "Si": 0.36, "Hf": 0.01, "Cs": 0.02, "Gd": 0.13}, "threshold_shift_V": -2.081, "largest_force_left_eV_per_angstrom": 0.277, "dopants": {"Cs": {"effective_coordination_number": 6.13, "oxygen_bond_angstrom": 3.207, "share_of_its_oxygens_on_Si": 0.5, "share_of_its_oxygens_on_Hf": 0.54}, "Gd": {"effective_coordination_number": 4.95, "oxygen_bond_angstrom": 2.261, "share_of_its_oxygens_on_Si": 0.44, "share_of_its_oxygens_on_Hf": 0.62}}, "Si_O_Si_bridges": 44, "oxygens_on_one_Si": 8, "O_O_bonds": 0}, "structure_from_the_learned_potentials": {"cell_angstrom": [10.5, 10.5, 30.0], "elements": "O O O Si O Si O Si O O O Si Si O Si O Si O O Si O O O Si Si O O O Si Si O Si O Si O Si O Si O Si O O Si O Si O O O O Si O O O O O O O O O O Si O Si O Si O O O O O Si O Hf Hf O Hf O O O O O O Hf O Hf Hf O Hf O Hf O O O O O Hf Hf Hf O O Hf O Hf O O O O Hf Hf O O O Hf O O O Hf O O Hf O O O Hf O O O O O O Hf O Hf O O O Hf O O Hf O O Hf O Cs O O O Gd Gd Gd Cs O O O O O Cs Gd Cs", "tags": "1110100110100011111010010000001110010101011001001011010100111100100011102221121221221211112211121112121211212121221211222122212121112122121212211111111111111111", "positions_angstrom": [[2.177, 5.31, 9.67], [3.725, 1.651, 11.996], [4.598, 0.296, 9.916], [3.048, 6.274, 8.571], [3.504, 5.127, 14.869], [3.704, 4.766, 6.106], [3.866, 1.414, 7.616], [3.622, 0.083, 11.255], [2.899, 9.802, 12.542], [5.513, 8.206, 5.491], [7.343, 5.336, 12.287], [8.765, 9.824, 6.424], [5.03, 0.634, 8.433], [2.208, 0.648, 5.668], [1.892, 9.743, 13.872], [5.418, 10.135, 12.02], [5.7, 7.446, 9.112], [8.123, 10.048, 11.479], [9.525, 4.006, 11.961], [8.962, 6.721, 6.615], [5.841, 6.341, 10.316], [8.94, 5.704, 7.895], [10.147, 10.12, 5.58], [4.217, 4.916, 13.448], [7.987, 1.631, 8.411], [7.657, 6.452, 5.645], [0.04, 3.918, 9.052], [5.44, 9.821, 7.542], [5.764, 9.775, 5.935], [8.961, 4.293, 8.691], [2.782, 9.306, 15.162], [6.633, 9.271, 11.37], [1.231, 1.867, 8.826], [3.611, 1.467, 6.016], [2.461, 5.691, 5.503], [6.238, 6.439, 11.896], [8.666, 0.412, 7.614], [0.057, 2.885, 12.456], [1.766, 6.825, 7.75], [1.2, 0.262, 9.086], [6.324, 6.992, 7.689], [7.995, 4.398, 9.979], [3.024, 3.001, 11.433], [6.371, 1.542, 8.483], [6.106, 6.777, 6.083], [9.893, 1.347, 12.128], [8.414, 3.063, 7.761], [5.112, 5.533, 5.68], [2.293, 10.363, 10.219], [1.471, 6.856, 6.141], [6.376, 8.768, 9.822], [10.322, 10.289, 9.936], [4.819, 0.511, 5.34], [3.263, 4.328, 12.27], [8.879, 8.308, 7.02], [7.223, 2.686, 12.092], [3.632, 4.993, 7.727], [3.628, 3.132, 5.694], [4.95, 6.233, 12.849], [8.542, 1.678, 9.921], [9.232, 0.565, 10.813], [6.886, 7.897, 12.206], [1.202, 9.896, 6.086], [1.726, 8.403, 5.606], [7.942, 3.999, 11.561], [1.096, 9.805, 7.69], [4.09, 7.516, 8.77], [7.354, 10.024, 5.607], [3.153, 3.064, 9.838], [5.203, 3.68, 13.81], [1.554, 3.475, 9.461], [10.402, 6.494, 5.873], [4.138, 9.373, 24.227], [9.395, 9.368, 24.239], [5.285, 0.62, 24.661], [5.868, 0.518, 19.308], [7.306, 10.495, 14.402], [0.359, 2.368, 22.842], [10.072, 9.881, 20.126], [5.61, 5.872, 22.842], [5.281, 4.123, 24.656], [6.963, 7.663, 21.068], [4.134, 5.87, 24.226], [8.141, 2.369, 22.656], [2.995, 2.571, 20.572], [1.476, 0.62, 23.124], [4.641, 2.106, 19.568], [2.616, 5.958, 20.422], [0.086, 3.68, 17.03], [7.98, 6.001, 20.398], [0.362, 9.37, 22.843], [8.136, 5.872, 22.655], [0.84, 0.629, 17.139], [1.559, 4.042, 20.993], [1.496, 5.574, 18.837], [1.471, 7.619, 23.12], [4.332, 3.404, 15.768], [0.78, 0.555, 19.187], [9.042, 7.406, 19.583], [2.845, 0.625, 24.599], [0.613, 2.163, 15.826], [0.038, 7.615, 24.654], [5.663, 3.979, 19.205], [5.281, 7.621, 24.657], [4.976, 4.272, 17.346], [7.255, 0.69, 20.926], [8.099, 0.621, 24.617], [8.29, 9.126, 20.291], [4.136, 2.37, 24.228], [7.482, 9.888, 18.571], [2.884, 5.867, 22.637], [3.816, 7.36, 19.746], [1.472, 4.118, 23.121], [2.89, 9.381, 22.639], [1.897, 2.425, 18.922], [5.616, 9.373, 22.847], [8.247, 2.514, 20.487], [9.282, 4.395, 20.077], [2.841, 4.122, 24.595], [9.393, 2.366, 24.238], [0.356, 5.867, 22.838], [1.634, 7.631, 21.075], [8.096, 7.621, 24.612], [6.726, 4.121, 23.138], [0.038, 4.117, 24.656], [6.867, 4.021, 20.999], [2.888, 2.368, 22.638], [7.08, 2.403, 18.783], [2.842, 7.622, 24.589], [1.987, 0.674, 20.921], [3.027, 9.07, 20.467], [6.821, 5.576, 18.858], [9.39, 5.866, 24.238], [2.354, 9.7, 18.686], [8.095, 4.12, 24.612], [8.145, 9.378, 22.656], [0.44, 3.901, 19.007], [0.042, 0.618, 24.659], [4.784, 9.908, 20.406], [6.73, 0.622, 23.141], [2.77, 2.246, 15.997], [5.615, 2.371, 22.848], [6.726, 7.622, 23.139], [4.044, 4.438, 20.316], [1.097, 7.131, 16.531], [0.53, 8.849, 13.605], [1.313, 2.987, 11.329], [5.824, 2.044, 15.532], [5.97, 1.502, 13.362], [3.065, 0.165, 16.813], [7.223, 0.692, 16.484], [8.011, 4.495, 15.884], [0.435, 3.149, 13.953], [9.895, 2.025, 19.502], [9.224, 1.387, 15.606], [1.15, 0.666, 14.264], [5.185, 0.145, 17.42], [5.322, 7.491, 17.346], [9.472, 10.454, 13.963], [0.245, 7.258, 10.946]]}, "structure_after_r2SCAN": {"cell_angstrom": [10.5, 10.5, 30.0], "elements": "O O O Si O Si O Si O O O Si Si O Si O Si O O Si O O O Si Si O O O Si Si O Si O Si O Si O Si O Si O O Si O Si O O O O Si O O O O O O O O O O Si O Si O Si O O O O O Si O Hf Hf O Hf O O O O O O Hf O Hf Hf O Hf O Hf O O O O O Hf Hf Hf O O Hf O Hf O O O O Hf Hf O O O Hf O O O Hf O O Hf O O O Hf O O O O O O Hf O Hf O O O Hf O O Hf O O Hf O Cs O O O Gd Gd Gd Cs O O O O O Cs Gd Cs", "tags": "1110100110100011111010010000001110010101011001001011010100111100100011102221121221221211112211121112121211212121221211222122212121112122121212211111111111111111", "positions_angstrom": [[2.182, 5.295, 9.656], [3.674, 1.504, 11.959], [4.623, 0.185, 9.882], [3.048, 6.274, 8.571], [3.692, 4.884, 14.951], [3.704, 4.766, 6.106], [3.866, 1.414, 7.616], [3.629, -0.004, 11.179], [3.087, 9.446, 12.31], [5.513, 8.206, 5.491], [7.4, 5.277, 12.302], [8.765, 9.824, 6.424], [5.03, 0.634, 8.433], [2.208, 0.648, 5.668], [2.196, 9.379, 13.722], [5.562, 10.103, 11.976], [5.703, 7.4, 9.13], [8.218, 9.926, 11.413], [9.591, 3.929, 12.083], [8.962, 6.721, 6.615], [5.832, 6.277, 10.32], [8.94, 5.704, 7.895], [10.147, 10.12, 5.58], [4.334, 4.734, 13.489], [7.987, 1.631, 8.411], [7.657, 6.452, 5.645], [0.04, 3.918, 9.052], [5.44, 9.821, 7.542], [5.764, 9.775, 5.935], [8.961, 4.293, 8.691], [3.188, 8.977, 14.93], [6.718, 9.182, 11.357], [1.222, 1.873, 8.792], [3.611, 1.467, 6.016], [2.461, 5.691, 5.503], [6.262, 6.347, 11.904], [8.666, 0.412, 7.614], [0.132, 2.765, 12.468], [1.766, 6.825, 7.75], [1.196, 0.269, 9.063], [6.324, 6.992, 7.689], [8.078, 4.397, 10.024], [3.045, 2.896, 11.428], [6.371, 1.542, 8.483], [6.106, 6.777, 6.083], [9.958, 1.258, 12.088], [8.414, 3.063, 7.761], [5.112, 5.533, 5.68], [2.294, 10.377, 10.166], [1.471, 6.856, 6.141], [6.436, 8.693, 9.807], [10.338, 10.26, 9.887], [4.819, 0.511, 5.34], [3.343, 4.168, 12.324], [8.879, 8.308, 7.02], [7.325, 2.604, 12.022], [3.632, 4.993, 7.727], [3.628, 3.132, 5.694], [4.999, 6.084, 12.868], [8.56, 1.641, 9.908], [9.255, 0.516, 10.783], [6.923, 7.802, 12.192], [1.202, 9.896, 6.086], [1.726, 8.403, 5.606], [8.028, 3.953, 11.597], [1.096, 9.805, 7.69], [4.09, 7.516, 8.77], [7.354, 10.024, 5.607], [3.171, 3.036, 9.835], [5.373, 3.515, 13.782], [1.559, 3.461, 9.477], [10.402, 6.494, 5.873], [4.825, 8.748, 23.996], [10.082, 8.743, 24.008], [5.972, -0.005, 24.43], [6.481, -0.131, 19.184], [7.611, 10.36, 14.255], [1.045, 1.743, 22.611], [10.718, 9.201, 19.808], [6.297, 5.247, 22.611], [5.968, 3.498, 24.425], [7.644, 7.031, 20.842], [4.821, 5.244, 23.995], [8.828, 1.743, 22.425], [3.64, 1.945, 20.364], [2.163, -0.005, 22.893], [5.3, 1.493, 19.396], [3.302, 5.336, 20.223], [0.613, 3.151, 16.941], [8.629, 5.375, 20.174], [1.048, 8.745, 22.612], [8.823, 5.247, 22.424], [1.376, 0.113, 16.936], [2.222, 3.41, 20.78], [2.134, 4.963, 18.672], [2.157, 6.994, 22.889], [4.627, 3.183, 15.755], [1.394, -0.032, 18.98], [9.648, 6.772, 19.275], [3.531, -0.0, 24.368], [1.101, 1.693, 15.705], [0.725, 6.989, 24.423], [6.28, 3.368, 19.04], [5.967, 6.995, 24.426], [5.321, 3.909, 17.366], [7.902, 0.08, 20.715], [8.786, -0.005, 24.386], [8.933, 8.488, 20.063], [4.822, 1.744, 23.998], [8.052, 9.256, 18.409], [3.57, 5.242, 22.406], [4.442, 6.764, 19.535], [2.159, 3.493, 22.89], [3.576, 8.756, 22.408], [2.565, 1.808, 18.697], [6.303, 8.748, 22.616], [8.882, 1.914, 20.283], [9.927, 3.783, 19.902], [3.528, 3.496, 24.364], [10.079, 1.741, 24.007], [1.042, 5.242, 22.607], [2.287, 6.997, 20.85], [8.782, 6.996, 24.381], [7.413, 3.496, 22.907], [0.724, 3.492, 24.425], [7.514, 3.413, 20.779], [3.575, 1.743, 22.407], [7.709, 1.805, 18.55], [3.528, 6.997, 24.358], [2.61, 0.051, 20.702], [3.619, 8.46, 20.25], [7.482, 4.92, 18.635], [10.077, 5.241, 24.006], [2.959, 9.13, 18.458], [8.781, 3.494, 24.381], [8.831, 8.753, 22.425], [1.102, 3.295, 18.876], [0.729, -0.008, 24.428], [5.39, 9.252, 20.222], [7.417, -0.004, 22.91], [3.213, 1.828, 15.785], [6.302, 1.745, 22.617], [7.412, 6.996, 22.908], [4.698, 3.797, 20.19], [1.245, 7.077, 16.968], [0.826, 8.486, 13.533], [1.334, 2.957, 11.298], [6.15, 1.857, 15.53], [6.184, 1.333, 13.342], [3.656, -0.256, 16.632], [7.651, 0.482, 16.401], [8.648, 4.22, 15.9], [0.631, 2.854, 13.943], [10.556, 1.427, 19.385], [9.703, 0.939, 15.538], [1.504, 0.351, 14.017], [5.771, -0.401, 17.285], [5.955, 6.965, 17.207], [9.79, 10.14, 13.836], [0.221, 7.081, 10.96]]}, "run_times": ["melt and quench of 2 cells with the learned potential PET-MAD, 64 runs (160 atoms): 2,176 to 5,678 s each on 4 vCPUs (AMD EPYC, Intel Xeon).", "r²SCAN relaxation in VASP, 126 runs (160 atoms): 1,190 to 7,216 s each on 16 vCPUs (AMD EPYC, Intel Xeon).", "HSE06 single point in VASP, 4 runs (160 atoms): 1,273 to 1,780 s each on 16 vCPUs (AMD EPYC, Intel Xeon)."]}